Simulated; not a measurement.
{"material": "amorphous Ge₀.₆Al₀.₄O₁.₈ on GaN", "family": "amorphous insulators on GaN and silicon carbide", "design": {"channel": "GaN", "host": "Ge", "guest": "Al", "share": 0.4, "nitrogen": 0}, "what": "one cell of amorphous Ge₀.₆Al₀.₄O₁.₈", "formula": "Al16Ge24O72", "method": "Quenched from the melt with the learned potential PET-MAD, which also gave the vibrations, and relaxed with its cell in r²SCAN (our DFT code). The gap with vibrations is from one snapshot, so its difference from the gap at rest is noisy. A gap is at Γ. It passes over one filled level for every 20 anions, and up to as many empty ones that are spread over fewer than ten atoms. The optical permittivity is from r²SCAN in VASP.", "check_against_measurements": {"summary": "Barriers for holes were compared with 18 photoemission values from three groups, mostly of simple oxides on GaN. A change of insulator within one group's values was 0.63 eV off, against 1.03 eV for predicting no change, but among the metal oxides alone it was hardly better than predicting no change. Barriers for electrons failed the same check (1.6 eV off, no better than no change), and oxynitrides, the interface's own dipole and the other properties are unchecked.", "properties": {"barrier for holes": {"bar": "missed, with an error in a change of 0.63 eV, where 0.5 was allowed and predicting no change gives 1.03", "least_change_taken_as_resolved": "0.65 eV"}}, "failed": {"barrier for electrons": "an error in a change of 1.63 eV, against a bar of 0.50 and 1.60 for predicting no change"}}, "known_limit": "Against 12 measured cases on GaN and SiC, ten of this method's conduction edges were within about 0.8 eV, as often high as low. MgO's was about 3 eV too low, and that of an oxide of Al and Ti 1.5 eV too high. So a change in the barrier for electrons between insulators was no better than predicting none.", "caveats": ["By our own rule, a cell is partly crystallised if its cations' strongest Bragg peak is over half a perfect crystal's. Glassy ones have 0.15 to 0.4 of it, and some lie between.", "The hybrid's gaps of these glasses can miss those of real films by about 2 eV either way. Silica's is 9.9 eV against a measured 8.9 (Afanas'ev and Stesmans, 2000), and MgO's barriers on GaN are 2.3 eV for holes and 0.1 for electrons, against a measured 1.2 and 2.8 (Supardan and colleagues, 2019)."], "quench_ps": 14.4, "partly_crystallised": false, "density_g_cm3": 3.261, "optical_permittivity_zz": 2.556, "gap_ev": {"r2scan": 3.622, "hse06": 4.806, "dielectric_dependent_pbe0": 7.053, "dielectric_dependent_pbe0_with_vibrations": 6.764}, "cations": {"Al": {"anions_around": 4.312, "median_bond_angstrom": 1.8}, "Ge": {"anions_around": 4.042, "median_bond_angstrom": 1.747}}, "largest_force_left_ev_angstrom": 0.035, "structure_from_learned_potential": {"lattice_angstrom": [[12.082, 0.0, 0.0], [0.0, 12.082, 0.0], [0.0, 0.0, 12.082]], "sites_fractional": [["O", 0.9035, 0.2389, 0.6437], ["O", 0.0936, 0.2009, 0.1983], ["O", 0.8024, 0.1826, 0.2696], ["O", 0.1397, 0.7367, 0.5118], ["Ge", 0.702, 0.4067, 0.4982], ["Ge", 0.8662, 0.0926, 0.1775], ["Al", 0.7876, 0.6234, 0.5719], ["Ge", 0.6386, 0.403, 0.0828], ["O", 0.1611, 0.5591, 0.6455], ["O", 0.5544, 0.7104, 0.8336], ["O", 0.8041, 0.382, 0.3997], ["Ge", 0.6087, 0.2344, 0.6668], ["O", 0.4799, 0.1386, 0.0863], ["O", 0.6735, 0.3682, 0.2155], ["O", 0.9373, 0.6282, 0.5916], ["Ge", 0.4187, 0.3698, 0.7938], ["Al", 0.8113, 0.8577, 0.098], ["O", 0.2831, 0.1215, 0.7446], ["O", 0.766, 0.4845, 0.5987], ["Al", 0.9437, 0.5266, 0.1853], ["O", 0.9214, 0.8032, 0.2075], ["Al", 0.0819, 0.4835, 0.3733], ["O", 0.1189, 0.1208, 0.9901], ["Ge", 0.7723, 0.9624, 0.8638], ["O", 0.2804, 0.0258, 0.1554], ["O", 0.1868, 0.9504, 0.5559], ["Ge", 0.1177, 0.4873, 0.0005], ["O", 0.6924, 0.2764, 0.7708], ["O", 0.2549, 0.461, 0.0518], ["O", 0.8843, 0.2769, 0.8884], ["O", 0.4639, 0.2982, 0.6714], ["O", 0.5073, 0.4783, 0.8309], ["O", 0.9564, 0.0354, 0.5533], ["Al", 0.1668, 0.3123, 0.1554], ["O", 0.3616, 0.6643, 0.5534], ["O", 0.9777, 0.832, 0.6645], ["O", 0.1233, 0.5453, 0.8738], ["O", 0.2426, 0.9805, 0.9152], ["O", 0.9067, 0.389, 0.1915], ["Ge", 0.9747, 0.9744, 0.6831], ["Ge", 0.3867, 0.4987, 0.0985], ["Ge", 0.6207, 0.6189, 0.3842], ["O", 0.4321, 0.2556, 0.8803], ["Ge", 0.2036, 0.0802, 0.6221], ["O", 0.8251, 0.6125, 0.2067], ["O", 0.6985, 0.7691, 0.1022], ["O", 0.7833, 0.9805, 0.1636], ["O", 0.8794, 0.0171, 0.779], ["Ge", 0.609, 0.7853, 0.7202], ["O", 0.7038, 0.7114, 0.6432], ["Ge", 0.1905, 0.002, 0.0458], ["Al", 0.746, 0.2219, 0.8938], ["Ge", 0.4559, 0.6118, 0.8685], ["O", 0.8377, 0.8778, 0.9587], ["O", 0.5421, 0.7325, 0.4231], ["O", 0.1548, 0.4155, 0.2638], ["O", 0.5991, 0.6053, 0.2421], ["Ge", 0.2273, 0.9363, 0.4171], ["Al", 0.4089, 0.1542, 0.6736], ["O", 0.7641, 0.6488, 0.4203], ["Ge", 0.4388, 0.7815, 0.5112], ["Ge", 0.0365, 0.8931, 0.2274], ["O", 0.716, 0.0842, 0.9129], ["Al", 0.2281, 0.537, 0.7785], ["O", 0.9893, 0.2098, 0.4054], ["O", 0.9041, 0.1594, 0.0589], ["O", 0.3119, 0.319, 0.4068], ["Ge", 0.8045, 0.3255, 0.2681], ["O", 0.9323, 0.7886, 0.4259], ["O", 0.0313, 0.5646, 0.0816], ["O", 0.3056, 0.2691, 0.1527], ["Ge", 0.2272, 0.6243, 0.531], ["Al", 0.2914, 0.4331, 0.3276], ["O", 0.3368, 0.1233, 0.549], ["O", 0.5921, 0.4925, 0.4477], ["Al", 0.3246, 0.1792, 0.4126], ["O", 0.6514, 0.2869, 0.9938], ["O", 0.126, 0.1963, 0.5856], ["O", 0.083, 0.3452, 0.0308], ["Ge", 0.6966, 0.6355, 0.1404], ["Al", 0.0185, 0.5015, 0.6177], ["Ge", 0.3706, 0.1404, 0.1784], ["Al", 0.0741, 0.1349, 0.3175], ["Al", 0.0089, 0.2226, 0.9791], ["Al", 0.1713, 0.0952, 0.8486], ["O", 0.0936, 0.9042, 0.0956], ["O", 0.3805, 0.5058, 0.2398], ["O", 0.0726, 0.2222, 0.8312], ["O", 0.5003, 0.8339, 0.6312], ["Al", 0.5012, 0.2485, 0.0032], ["O", 0.2843, 0.405, 0.7707], ["O", 0.5446, 0.1061, 0.6721], ["Ge", 0.9641, 0.295, 0.7637], ["O", 0.0323, 0.4355, 0.4951], ["O", 0.3315, 0.6332, 0.8032], ["O", 0.9821, 0.0266, 0.2642], ["O", 0.104, 0.0237, 0.7332], ["Al", 0.8874, 0.6931, 0.3241], ["O", 0.6499, 0.2778, 0.536], ["O", 0.2195, 0.5398, 0.4136], ["O", 0.3576, 0.8711, 0.4271], ["O", 0.49, 0.3894, 0.0693], ["Ge", 0.0002, 0.7559, 0.5454], ["O", 0.9925, 0.5835, 0.3146], ["O", 0.2023, 0.0815, 0.3785], ["Ge", 0.9872, 0.1789, 0.5424], ["O", 0.6732, 0.8992, 0.7783], ["O", 0.1412, 0.8645, 0.3241], ["O", 0.6866, 0.5309, 0.0384], ["O", 0.4125, 0.1254, 0.314], ["O", 0.9873, 0.4315, 0.7366], ["O", 0.4409, 0.6066, 0.017]]}, "structure_after_r2scan": {"lattice_angstrom": [[11.697, 0.259, -0.275], [0.259, 12.019, 0.295], [-0.275, 0.295, 12.07]], "sites_fractional": [["O", 0.9175, 0.2521, 0.6404], ["O", 0.078, 0.2125, 0.1701], ["O", 0.7799, 0.182, 0.2752], ["O", 0.1453, 0.7367, 0.5098], ["Ge", 0.7005, 0.4093, 0.5074], ["Ge", 0.8324, 0.094, 0.1788], ["Al", 0.7881, 0.6288, 0.5695], ["Ge", 0.6391, 0.4042, 0.0868], ["O", 0.1672, 0.553, 0.6431], ["O", 0.5692, 0.6903, 0.833], ["O", 0.806, 0.3692, 0.4178], ["Ge", 0.6179, 0.2369, 0.688], ["O", 0.4964, 0.1254, 0.106], ["O", 0.6723, 0.3864, 0.2265], ["O", 0.9424, 0.6309, 0.5875], ["Ge", 0.417, 0.3582, 0.8085], ["Al", 0.8012, 0.8608, 0.0898], ["O", 0.296, 0.1011, 0.7427], ["O", 0.7666, 0.4904, 0.6019], ["Al", 0.9347, 0.5263, 0.1861], ["O", 0.9132, 0.8059, 0.2019], ["Al", 0.0832, 0.4726, 0.3786], ["O", 0.0976, 0.1123, 0.9789], ["Ge", 0.7711, 0.9643, 0.8564], ["O", 0.2779, 0.0217, 0.1578], ["O", 0.1857, 0.9501, 0.5505], ["Ge", 0.1028, 0.4982, 0.9926], ["O", 0.7019, 0.2833, 0.7918], ["O", 0.2406, 0.4592, 0.0671], ["O", 0.9127, 0.2595, 0.8895], ["O", 0.4588, 0.2915, 0.6859], ["O", 0.5118, 0.4636, 0.8401], ["O", 0.95, 0.0569, 0.5377], ["Al", 0.1729, 0.325, 0.1485], ["O", 0.3742, 0.6532, 0.5431], ["O", 0.9762, 0.8414, 0.6502], ["O", 0.1238, 0.5753, 0.8758], ["O", 0.2473, 0.9809, 0.9205], ["O", 0.9038, 0.3873, 0.203], ["Ge", 0.9676, 0.9847, 0.667], ["Ge", 0.383, 0.494, 0.1], ["Ge", 0.6165, 0.6233, 0.3747], ["O", 0.4363, 0.2403, 0.8961], ["Ge", 0.2093, 0.0745, 0.6197], ["O", 0.8144, 0.6176, 0.2046], ["O", 0.6862, 0.7754, 0.0768], ["O", 0.759, 0.9794, 0.1572], ["O", 0.8632, 0.0183, 0.7566], ["Ge", 0.6117, 0.7806, 0.7241], ["O", 0.7121, 0.721, 0.6424], ["Ge", 0.1863, 0.9983, 0.0446], ["Al", 0.7681, 0.2156, 0.9162], ["Ge", 0.4615, 0.6014, 0.8652], ["O", 0.8509, 0.8861, 0.9593], ["O", 0.5488, 0.7399, 0.4242], ["O", 0.157, 0.4044, 0.2718], ["O", 0.5833, 0.6269, 0.2324], ["Ge", 0.2235, 0.9423, 0.4127], ["Al", 0.4205, 0.1424, 0.676], ["O", 0.7643, 0.6481, 0.4152], ["Ge", 0.4409, 0.7796, 0.5099], ["Ge", 0.0275, 0.8961, 0.2224], ["O", 0.7147, 0.0835, 0.9109], ["Al", 0.227, 0.545, 0.7831], ["O", 0.9853, 0.2267, 0.3854], ["O", 0.8682, 0.1743, 0.0623], ["O", 0.3354, 0.3121, 0.4115], ["Ge", 0.8043, 0.3239, 0.2846], ["O", 0.9279, 0.7917, 0.4155], ["O", 0.0095, 0.5658, 0.074], ["O", 0.3071, 0.2572, 0.1579], ["Ge", 0.2342, 0.6178, 0.5294], ["Al", 0.3005, 0.4296, 0.334], ["O", 0.3488, 0.1087, 0.5494], ["O", 0.588, 0.4951, 0.4383], ["Al", 0.3338, 0.1717, 0.4142], ["O", 0.6627, 0.2833, 0.0111], ["O", 0.139, 0.196, 0.5612], ["O", 0.077, 0.3543, 0.0207], ["Ge", 0.6817, 0.6435, 0.1294], ["Al", 0.0217, 0.4979, 0.6195], ["Ge", 0.3779, 0.1258, 0.1859], ["Al", 0.0654, 0.1457, 0.2983], ["Al", 0.0056, 0.222, 0.0232], ["Al", 0.1735, 0.0958, 0.8418], ["O", 0.09, 0.9011, 0.0951], ["O", 0.383, 0.5023, 0.2411], ["O", 0.12, 0.2309, 0.7976], ["O", 0.493, 0.8303, 0.6339], ["Al", 0.514, 0.2363, 0.0182], ["O", 0.2794, 0.4093, 0.8046], ["O", 0.5654, 0.1044, 0.6846], ["Ge", 0.9879, 0.2931, 0.7662], ["O", 0.0341, 0.4266, 0.5018], ["O", 0.3369, 0.6364, 0.7886], ["O", 0.9721, 0.0357, 0.2494], ["O", 0.1008, 0.0262, 0.725], ["Al", 0.8832, 0.6932, 0.3207], ["O", 0.6451, 0.2859, 0.5544], ["O", 0.2223, 0.5308, 0.4173], ["O", 0.357, 0.8723, 0.4196], ["O", 0.4876, 0.3811, 0.0741], ["Ge", 0.0016, 0.7604, 0.5394], ["O", 0.9921, 0.5796, 0.3131], ["O", 0.1982, 0.0889, 0.366], ["Ge", 0.9907, 0.1995, 0.5291], ["O", 0.6627, 0.8927, 0.7912], ["O", 0.1336, 0.869, 0.3259], ["O", 0.6759, 0.5347, 0.0355], ["O", 0.4198, 0.1053, 0.3237], ["O", 0.9947, 0.4357, 0.7454], ["O", 0.4311, 0.5999, 0.0116]]}, "run_times": ["r²SCAN and HSE06 on the channel's crystal in our DFT code (4 atoms): 11 s on 16 vCPUs (Intel Xeon).", "melt, quench and vibrations of the glass with PET-MAD, 6 runs (112 atoms): 2,410 to 2,509 s each on 4 vCPUs (AMD EPYC).", "r²SCAN relaxation of the glass in our DFT code, 6 runs (112 atoms): 117 to 485 s each on 16 vCPUs (AMD EPYC, Intel Xeon).", "levels of the glass in our DFT code, once with HSE06 and twice with dielectric-dependent PBE0, 6 runs (112 atoms): 287 to 1,444 s each on 16 vCPUs (AMD EPYC, Intel Xeon).", "melt and quench of the insulator on the channel with PET-MAD, 10 runs (303 atoms): 729 to 2,668 s each on 16 vCPUs (AMD EPYC, Intel Xeon).", "r²SCAN relaxation of the stack in our DFT code, 10 runs (393 atoms): 358 to 1,176 s each on 16 vCPUs (AMD EPYC, Intel Xeon)."]}